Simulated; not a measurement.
{"formula": "HfTe6Cl6", "space_group": "Pbcm", "property": "effective masses", "method": {"name": "r²SCAN+rVV10 without spin–orbit coupling or phonons, as the bare bands' conductivity masses, averaged over each edge's carriers at 300 K", "program": "The DFT code and BoltzTraP2 26.3.1", "known_error": "In our tests against HSE06 with spin–orbit coupling, r²SCAN's mean masses were 8% off for the electrons of 12 semiconductors and 13% off for the holes of nine, which were mostly too light."}, "notes": ["A carrier's mass is the harmonic mean over directions.", "The distance to the next band is the least at one k-point, among the states within 0.1 eV of the edge.", "Spin–orbit coupling on its heavy atoms can change the masses markedly.", "Coordinates of k are in the reciprocal axes of the conventional cell.", "The remaining notes are on the crystal's structure and ground state.", "The gap in r²SCAN+rVV10 is typically 20 to 30% too narrow, by our tests."], "structure": {"cell": {"a": 10.936, "b": 10.929, "c": 13.167}, "sites": [["Hf", "4d", 0.2373, 0.2018, 0.25], ["Te", "4c", 0.516, 0.25, 0], ["Te", "4d", 0.2296, 0.7637, 0.25], ["Te", "8e", 0.1143, 0.6296, 0.5255], ["Te", "8e", 0.3207, 0.5985, 0.1011], ["Cl", "4d", 0.0677, 0.0578, 0.25], ["Cl", "4d", 0.4127, 0.337, 0.25], ["Cl", "8e", 0.1434, 0.1708, 0.6183], ["Cl", "8e", 0.3414, 0.0747, 0.1198]], "relaxed_in": "r²SCAN+rVV10", "starting_structure": "a measured one from the Crystallography Open Database"}, "values": {"electron_mass_mₑ": 1.6, "electron_masses_by_direction_mₑ": {"along c": 0.65, "along a": 5.0, "along b": 6.0}, "electron_density_of_states_mass_mₑ": 5.7, "effective_density_of_conduction_states_at_300_K_per_cm3": 3.4e+20, "conduction_bottom_at": "near k = (0.04, 0.37, 0.19)", "distance_to_the_next_conduction_band_eV": 0.0, "hole_mass_mₑ": 2.1, "hole_masses_by_direction_mₑ": {"along c": 0.88, "along a": 4.6, "along b": 21}, "hole_density_of_states_mass_mₑ": 4.3, "effective_density_of_valence_states_at_300_K_per_cm3": 2.3e+20, "valence_top_at": "Γ", "distance_to_the_next_valence_band_eV": 0.0}, "ground_state": {"method": "r²SCAN+rVV10", "program": "dft", "energy_above_hull_meV_per_atom": 0, "magnetic_order": "none"}, "notes_on_the_results": {"notes": ["Two bands meet at the valence top, to within 5 meV."]}, "run_times": {"this_property": ["r²SCAN+rVV10 single point with band energies, 7 runs (52 atoms, 8 k-points): from 25 s (bands at 1 k-point) to 12 min (bands at 320 k-points) on 16 vCPUs (Intel Xeon), summing to 40 min.", "BoltzTraP2, band interpolation and Boltzmann transport (52 atoms, 16 bands, 549 irreducible k-points): 4 s on 4 vCPUs (AMD EPYC).", "Together these used 11 vCPU-hours."]}}